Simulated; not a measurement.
{"property": "migration barrier of a dopant or an impurity", "host": "Y2O3", "host_structure": "bixbyite", "guest": "In", "defect": "interstitial In", "charge": 3, "unpaired_electrons": 0, "choice_of_charge": "A rough first look in r²SCAN tried the charges +3 and +1. This one was taken as the lowest of those over part of the gap. It needn't be the stable one at a given Fermi level.", "definition": "The highest point of the lowest path that was found on which the guest can travel without end in at least one direction, counted from the defect's lowest form (a form is a relaxed local minimum), at a fixed charge and spin. As for diffusion in equilibrium, the path needn't pass through that form, though a guest that starts there has to get out of it first. The guest may take a host atom's site while that atom stays beside it (within 3.3 Å for the lowest form, unless the path has a lower one, and about 4.7 Å on the way, or 0.3 Å more in the larger cell). It leaves out the energy to form the defect, and any trapping at others.", "method": "Plane-wave PAW DFT in our DFT code, on the host's r²SCAN lattice, with the supercell fixed and all atoms free. Forms were relaxed from many starts and joined by climbing-image elastic bands, in r²SCAN at 420 eV, in 80 sites with one mean-value k-point. The search then went on from its low forms and hops in 320 sites with the Γ point. In all it took 100 relaxations and 52 bands in r²SCAN. r²SCAN's barrier is from single points on the deciding structures, at 520 eV with one mean-value k-point. HSE06's adds to each of those the change from r²SCAN to HSE06 in the 80-site cell, where both relaxed the forms and the bands. HSE06 had no search of its own. The barrier has no spin polarisation. Single points at 420 eV, with the searches' k-points, then tested the lowest form and the highest saddle against r²SCAN's triplet and, if that lay under 2.5 eV above, against a start with opposite spins. Warnings about magnetism can come from those. A charged cell has a uniform background, and no correction, which would nearly cancel in a barrier. There is no zero-point, thermal, spin–orbit or added dispersion term.", "known_errors": "Against measured barriers of interstitials, r²SCAN missed 13 in covalent semiconductors, mostly silicon, by 0.11 eV on average (at worst 0.75 too low); 5 of H, Li and He in TiO₂, SnO₂ and In₂O₃ by 0.42 eV on average (at worst 1.15 too low); and 10 loosely measured ones, most in nitrides, by 0.43 eV on average (at worst 1.15 too low). HSE06 did about as well. None was of a halogen or in HfO₂, ZrO₂ or Al₂O₃, and a measured barrier can include trapping or be along a harder direction. The search can miss a lower form or path. A second one, with other random starts and twice the effort, moved 3 of 97 barriers by over 0.1 eV. VASP, on the same structures, came within 0.02 eV of 18 r²SCAN barriers of closed-shell defects in hosts with a gap, on average, and 0.11 at worst.", "migration_barrier_eV": {"r2SCAN": 1.51, "HSE06": 1.46}, "r2SCAN_barrier_is_for_travel": "in all three dimensions", "directions": {"about": "These are r²SCAN's as relaxed, and those by extent count from form A. Directions and planes are in the conventional cell, and stand for their equivalents, which together may span more dimensions than one path does. All but the lowest had a lighter search, and so are upper bounds.", "r2SCAN_barriers_by_extent_of_travel_eV": {"in all three dimensions": 1.52}}, "path": {"about": "Structures and energies here are r²SCAN's as relaxed, before the final single points, and energies count from form A. A letter stands for all of a form's copies by symmetry, and a hop may be taken either way. Up to five of the lowest forms are listed, with those on the path. Other atoms than those named may lie well off their sites.", "forms": {"A": {"r2SCAN_energy_eV": 0.0, "is": "In between the sites. Nearest to the guest are 6 O at 2.17 to 2.26 Å."}, "B": {"r2SCAN_energy_eV": 0.25, "is": "In between the sites. Nearest to the guest are 6 O at 2.19 Å."}, "C": {"r2SCAN_energy_eV": 0.68, "is": "In 0.8 Å from a site of Y, with a displaced Y atom 2.9 Å from it. Nearest to the guest are 3 O at 2.04 Å."}, "D": {"r2SCAN_energy_eV": 0.74, "is": "In between the sites. Nearest to the guest are 4 O at 2.04 to 2.11 Å and 2 O at 2.50 to 2.51 Å."}, "E": {"r2SCAN_energy_eV": 0.79, "is": "In 0.5 Å from a site of Y, with a displaced Y atom 2.9 Å from it. Nearest to the guest are 5 O at 2.07 to 2.32 Å."}}, "hops": [{"hop": 1, "between": ["A", "D"], "largest_moves": "In by 2.2 Å", "r2SCAN_energies_along_it_eV": [0.0, 0.32, 0.72, 0.96, 1.52, 1.32, 0.93, 0.74], "is_the_highest": true}], "a_sequence_of_hops_that_repeats": [1, 1], "at_the_highest_saddle": "Nearest to the guest are 4 O at 1.98 to 2.27 Å."}, "r2SCAN_as_relaxed_by_sites_in_the_supercell_eV": {"80": 1.52, "320": 1.51, "80, for the larger cell's form and saddle": 1.5}, "structures": {"about": "The cells are the host's r²SCAN ones. The atoms are those within 4.5 Å of the guest, in Å from it, as r²SCAN relaxed them. The saddle needn't lie beside the lowest form.", "space_group": "Ia-3 (206)", "conventional_cell_ang": [[10.609, 0.0, 0.0], [0.0, 10.609, 0.0], [0.0, 0.0, 10.609]], "supercell_ang": [[-10.609, 10.609, 10.609], [10.609, -10.609, 10.609], [10.609, 10.609, -10.609]], "lowest_form": ["In 0.00 0.00 0.00", "O 0.03 0.10 2.17", "O 0.10 -2.17 -0.03", "O -2.17 0.03 -0.10", "O -0.21 0.08 -2.25", "O 2.25 -0.21 -0.08", "O 0.08 2.25 0.21", "Y 1.53 -1.47 -1.89", "Y 1.89 1.53 1.47", "Y -1.47 1.89 -1.53", "Y -1.64 -1.64 1.64", "O -2.74 -2.87 0.25", "O -0.25 -2.74 2.87", "O -2.87 -0.25 2.74", "O 2.63 0.13 -2.99", "O 0.13 2.99 -2.63", "O 2.99 2.63 -0.13", "Y -1.31 -3.61 -1.37", "Y 1.37 -1.31 3.61", "Y -3.61 1.37 1.31", "O 0.12 -2.81 -2.96", "O 2.96 0.12 2.81", "O -2.81 2.96 -0.12", "Y 1.01 -3.98 1.33", "Y -3.98 -1.33 -1.01", "Y -1.33 1.01 3.98", "Y 1.03 1.39 -4.00", "Y 4.00 1.03 -1.39", "Y 1.39 4.00 -1.03", "Y 4.01 -1.31 1.32", "Y -1.31 -1.32 -4.01", "Y -1.32 4.01 1.31", "O -2.77 -2.33 -2.61", "O 2.61 -2.77 2.33", "O -2.33 2.61 2.77"], "highest_saddle": ["In 0.00 0.00 0.00", "O -1.44 -1.35 -0.21", "O 1.43 1.36 -0.48", "O 0.84 -1.04 1.64", "O -1.38 1.52 -0.97", "O -1.48 1.20 1.82", "Y -0.07 2.78 0.83", "Y 2.74 0.34 1.17", "Y -0.53 0.68 -2.88", "Y -3.02 0.23 0.42", "Y -0.22 -3.00 0.79", "O 0.98 -0.98 -2.85", "O 1.27 1.79 2.33", "Y -0.14 0.28 3.43", "O 3.66 -0.75 -0.50", "O 1.17 -3.57 -0.87", "O -1.88 -0.94 -3.36", "Y -2.55 -2.50 -1.90", "Y 2.77 -2.35 -1.86", "O 1.10 1.85 -3.56", "Y 2.22 2.99 -1.94", "O 0.93 4.23 -0.43", "O -4.15 -1.25 -0.85", "O -1.68 -4.11 -0.51"]}, "warnings_in_any_run_including_those_set_aside": {"cutoff_below_recommended": "The cutoff of 420 eV is below the recommended 500 eV.", "neb_end_point": "The first end point is at least 0.473 eV higher than another geometry on the same side of the energy maximum, so the barrier from this end point is underestimated."}, "run_times": ["a first look at one charge, with several r²SCAN relaxations side by side, in our DFT code (81 atoms): 181 s on 16 vCPUs (AMD EPYC).", "a stretch of the search, which is many r²SCAN relaxations and elastic bands, in our DFT code, 2 runs (81 to 321 atoms): 2,178 to 4,213 s each on 16 vCPUs (AMD EPYC).", "r²SCAN single point, in our DFT code, 2 runs (81 atoms): 18 to 20 s each on 16 vCPUs (AMD EPYC).", "r²SCAN single point, at the higher cutoff and on the finer mesh, in our DFT code, 2 runs (321 atoms): 139 to 155 s each on 16 vCPUs (AMD EPYC).", "relaxations in r²SCAN and then in HSE06, in our DFT code (81 atoms): 66 s on 16 vCPUs (AMD EPYC).", "elastic bands in r²SCAN and then in HSE06, with their ends' relaxations, in our DFT code (81 atoms): 317 s on 16 vCPUs (AMD EPYC).", "HSE06 single point, in our DFT code (81 atoms): 58 s on 16 vCPUs (AMD EPYC).", "r²SCAN single points that test a closed shell against spin-polarised states, in our DFT code, 3 runs (81 to 321 atoms): 31 to 476 s each on 16 vCPUs (AMD EPYC)."]}